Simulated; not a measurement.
{"series": "Adatoms on Mo(100)", "what_changes": "the adatom", "about": "These values are gathered from the members' own records, and the series may have further members that aren't given here. A pair of members is compared in the methods that have both. The methods disagree on it if two put it in opposite orders, each by more than any stated margin, and it's otherwise too close to tell if one is within that margin. Signs are counted likewise. A percentage is null where the mean size is within the margin. Agreement between methods doesn't show that they're right.", "quantities": [{"quantity": "barrier for hopping, in the easiest direction, in eV"}, {"quantity": "barrier for hopping, in any other direction, in eV"}, {"quantity": "adsorption energy, in eV", "methods_and_checks": ["Plane-wave PAW in the DFT code. Sites and paths were searched on a learned potential that was corrected to each member's first method, and were converged in every semilocal one, while any hybrid's values are single points. An adsorption energy is from the clean slab and the free atom, and is negative where the atom binds. Against 26 measured adsorption energies of metal atoms, nearly all on metals, r²SCAN+rVV10's median error is 26% (0.53 eV; always guessing the measured median gives 15%), and it binds too strongly in 21. That misses our mark of 10%."], "members": [{"member": "H", "note": "Its own record lists a doubt.", "PBEsol": -3.175, "r²SCAN+rVV10": -3.185, "RPBE": -2.928}, {"member": "B", "note": "Its own record lists a doubt.", "PBEsol": -8.119, "r²SCAN+rVV10": -7.64, "RPBE": -7.173}, {"member": "C", "note": "Its own record lists a doubt.", "PBEsol": -9.784, "r²SCAN+rVV10": -9.028, "RPBE": -8.642}, {"member": "N", "note": "Its own record lists a doubt.", "PBEsol": -8.198, "r²SCAN+rVV10": -7.379, "RPBE": -7.068}, {"member": "F", "note": "Its own record lists a doubt.", "PBEsol": -5.781, "r²SCAN+rVV10": -5.53, "RPBE": -5.142}, {"member": "Na", "note": "Its own record lists a doubt.", "PBEsol": -1.989, "r²SCAN+rVV10": -2.018, "RPBE": -1.675}, {"member": "Mg", "note": "Its own record lists a doubt.", "PBEsol": -2.42, "r²SCAN+rVV10": -2.449, "RPBE": -1.831}, {"member": "Al", "note": "Its own record lists a doubt.", "PBEsol": -5.109, "r²SCAN+rVV10": -5.015, "RPBE": -4.273}, {"member": "Si", "note": "Its own record lists a doubt.", "PBEsol": -7.209, "r²SCAN+rVV10": -6.967, "RPBE": -6.25}, {"member": "P", "note": "Its own record lists a doubt.", "PBEsol": -7.41, "r²SCAN+rVV10": -7.013, "RPBE": -6.36}, {"member": "S", "note": "Its own record lists a doubt.", "PBEsol": -7.306, "r²SCAN+rVV10": -6.965, "RPBE": -6.233}, {"member": "Cl", "note": "Its own record lists a doubt.", "PBEsol": -4.871, "r²SCAN+rVV10": -4.829, "RPBE": -4.204}, {"member": "Ti", "note": "Its own record lists a doubt.", "PBEsol": -6.519, "r²SCAN+rVV10": -5.264, "RPBE": -5.305}, {"member": "V", "note": "Its own record lists a doubt.", "PBEsol": -6.103, "r²SCAN+rVV10": -4.818, "RPBE": -4.9}, {"member": "Cr", "note": "Its own record lists a doubt.", "PBEsol": -4.298, "r²SCAN+rVV10": -3.239, "RPBE": -3.079}, {"member": "Mn", "note": "Its own record lists a doubt, and the adatom is only metastable on the surface.", "PBEsol": -4.298, "r²SCAN+rVV10": -3.634, "RPBE": -3.153}, {"member": "Fe", "note": "Its own record lists a doubt.", "PBEsol": -5.41, "r²SCAN+rVV10": -4.559, "RPBE": -4.081}, {"member": "Co", "note": "Its own record lists a doubt.", "PBEsol": -5.671, "r²SCAN+rVV10": -4.526, "RPBE": -4.16}, {"member": "Ni", "note": "Its own record lists a doubt.", "PBEsol": -5.663, "r²SCAN+rVV10": -4.861, "RPBE": -4.363}, {"member": "Cu", "note": "Its own record lists a doubt.", "PBEsol": -4.173, "r²SCAN+rVV10": -4.122, "RPBE": -3.197}, {"member": "Zn", "note": "Its own record lists a doubt.", "PBEsol": -2.391, "r²SCAN+rVV10": -2.421, "RPBE": -1.515}, {"member": "Ga", "note": "Its own record lists a doubt.", "PBEsol": -4.743, "r²SCAN+rVV10": -4.661, "RPBE": -3.736}, {"member": "Ge", "note": "Its own record lists a doubt.", "PBEsol": -6.461, "r²SCAN+rVV10": -6.287, "RPBE": -5.39}, {"member": "Y", "note": "Its own record lists a doubt.", "PBEsol": -5.768, "r²SCAN+rVV10": -5.295, "RPBE": -4.621}, {"member": "Zr", "note": "Its own record lists a doubt.", "PBEsol": -7.588, "r²SCAN+rVV10": -6.459, "RPBE": -6.24}, {"member": "Nb", "note": "Its own record lists a doubt.", "PBEsol": -7.931, "r²SCAN+rVV10": -6.787, "RPBE": -6.57}, {"member": "Mo", "note": "Its own record lists a doubt.", "PBEsol": -6.942, "r²SCAN+rVV10": -5.583, "RPBE": -5.5}, {"member": "Ru", "note": "Its own record lists a doubt.", "PBEsol": -7.585, "r²SCAN+rVV10": -6.384, "RPBE": -5.983}, {"member": "Rh", "note": "Its own record lists a doubt.", "PBEsol": -7.057, "r²SCAN+rVV10": -6.125, "RPBE": -5.511}, {"member": "Pd", "note": "Its own record lists a doubt.", "PBEsol": -5.047, "r²SCAN+rVV10": -4.99, "RPBE": -3.902}, {"member": "Ag", "note": "Its own record lists a doubt.", "PBEsol": -3.277, "r²SCAN+rVV10": -3.299, "RPBE": -2.432}, {"member": "In", "note": "Its own record lists a doubt.", "PBEsol": -3.998, "r²SCAN+rVV10": -3.94, "RPBE": -3.013}, {"member": "Sn", "note": "Its own record lists a doubt.", "PBEsol": -5.529, "r²SCAN+rVV10": -5.398, "RPBE": -4.476}, {"member": "Sb", "note": "Its own record lists a doubt.", "PBEsol": -5.72, "r²SCAN+rVV10": -5.484, "RPBE": -4.66}, {"member": "Hf", "note": "Its own record lists a doubt.", "PBEsol": -7.662, "r²SCAN+rVV10": -6.915, "RPBE": -6.265}, {"member": "Ta", "note": "Its own record lists a doubt.", "PBEsol": -8.918, "r²SCAN+rVV10": -7.972, "RPBE": -7.374}, {"member": "W", "note": "Its own record lists a doubt.", "PBEsol": -8.495, "r²SCAN+rVV10": -7.366, "RPBE": -7.008}, {"member": "Re", "note": "Its own record lists a doubt.", "PBEsol": -8.207, "r²SCAN+rVV10": -7.162, "RPBE": -6.564}, {"member": "Os", "note": "Its own record lists a doubt, and the adatom is only metastable on the surface. A rearranged structure has an adsorption energy of -9.34 eV in PBEsol.", "PBEsol": -8.868, "r²SCAN+rVV10": -7.822, "RPBE": -7.179}, {"member": "Ir", "note": "Its own record lists a doubt.", "PBEsol": -8.651, "r²SCAN+rVV10": -7.807, "RPBE": -6.956}, {"member": "Pt", "note": "Its own record lists a doubt.", "PBEsol": -7.34, "r²SCAN+rVV10": -7.024, "RPBE": -5.917}, {"member": "Au", "note": "Its own record lists a doubt.", "PBEsol": -4.444, "r²SCAN+rVV10": -4.529, "RPBE": -3.45}, {"member": "Pb", "note": "Its own record lists a doubt.", "PBEsol": -4.901, "r²SCAN+rVV10": -4.711, "RPBE": -3.855}, {"member": "Bi", "note": "Its own record lists a doubt.", "PBEsol": -5.126, "r²SCAN+rVV10": -4.814, "RPBE": -4.088}], "agreement": {"margin": 0.02, "all methods": {"on_each_member's_sign": {"agree": 44, "disagree": 0}, "on_each_pair's_order": {"agree": 861, "disagree": 70, "too_close_to_tell": 15}}, "r²SCAN+rVV10 against PBEsol": {"on_each_member's_sign": {"agree": 44, "disagree": 0}, "on_each_pair's_order": {"agree": 872, "disagree": 60, "too_close_to_tell": 14}, "mean_difference": 0.543, "mean_absolute_difference_as_percent_of_the_mean_size": 9.1, "mean_absolute_difference_in_changes_between_members_as_percent_of_their_mean_size": 24.1}, "RPBE against PBEsol": {"on_each_member's_sign": {"agree": 44, "disagree": 0}, "on_each_pair's_order": {"agree": 902, "disagree": 30, "too_close_to_tell": 14}, "mean_difference": 1.13, "mean_absolute_difference_as_percent_of_the_mean_size": 18.8, "mean_absolute_difference_in_changes_between_members_as_percent_of_their_mean_size": 16.8}}}, {"quantity": "barrier for exchange with a surface atom, in eV", "methods_and_checks": ["Plane-wave PAW in the DFT code. Sites and paths were searched on a learned potential that was corrected to each member's first method, and were converged in every semilocal one, while any hybrid's values are single points. In an exchange the adatom takes a surface atom's place, and that atom becomes the adatom. On flat faces, mostly of metals, r²SCAN+rVV10's barriers have a median error of 26% against 87 measurements, which misses our mark of 20%."], "members": [{"member": "Al", "note": "Its own record lists a doubt.", "PBEsol": 1.462, "r²SCAN+rVV10": 1.591, "RPBE": 1.357}, {"member": "Si", "note": "Its own record lists a doubt.", "PBEsol": 1.895, "r²SCAN+rVV10": 2.012, "RPBE": 1.806}, {"member": "Cr", "note": "Its own record lists a doubt.", "PBEsol": 1.316, "RPBE": 1.306}, {"member": "Mn", "note": "Its own record lists a doubt, and the adatom is only metastable on the surface.", "PBEsol": 1.187, "RPBE": 1.193}, {"member": "Fe", "note": "Its own record lists a doubt.", "PBEsol": 1.09, "r²SCAN+rVV10": 1.302, "RPBE": 1.131}, {"member": "Co", "note": "Its own record lists a doubt.", "PBEsol": 1.058, "r²SCAN+rVV10": 1.211, "RPBE": 1.018}, {"member": "Ni", "note": "Its own record lists a doubt.", "PBEsol": 1.076, "r²SCAN+rVV10": 1.184, "RPBE": 1.045}, {"member": "Cu", "note": "Its own record lists a doubt.", "PBEsol": 1.125, "r²SCAN+rVV10": 1.257, "RPBE": 1.094}, {"member": "Zn", "note": "Its own record lists a doubt.", "PBEsol": 1.315, "r²SCAN+rVV10": 1.431, "RPBE": 1.256}, {"member": "Ga", "note": "Its own record lists a doubt.", "PBEsol": 1.564, "r²SCAN+rVV10": 1.67, "RPBE": 1.454}, {"member": "Ge", "note": "Its own record lists a doubt.", "PBEsol": 1.85, "r²SCAN+rVV10": 1.96, "RPBE": 1.762}, {"member": "Nb", "note": "Its own record lists a doubt.", "PBEsol": 1.527, "r²SCAN+rVV10": 1.559, "RPBE": 1.546}, {"member": "Mo", "note": "Its own record lists a doubt.", "PBEsol": 1.539, "r²SCAN+rVV10": 1.541, "RPBE": 1.562}, {"member": "Ru", "note": "Its own record lists a doubt.", "PBEsol": 1.088, "r²SCAN+rVV10": 1.151, "RPBE": 1.148}, {"member": "Rh", "note": "Its own record lists a doubt.", "PBEsol": 0.963, "r²SCAN+rVV10": 1.117, "RPBE": 0.973}, {"member": "Pd", "note": "Its own record lists a doubt.", "PBEsol": 0.901, "r²SCAN+rVV10": 1.109, "RPBE": 1.021}, {"member": "In", "note": "Its own record lists a doubt.", "PBEsol": 1.265, "r²SCAN+rVV10": 1.343, "RPBE": 1.203}, {"member": "Sn", "note": "Its own record lists a doubt.", "PBEsol": 1.481, "r²SCAN+rVV10": 1.618, "RPBE": 1.425}, {"member": "Sb", "note": "Its own record lists a doubt.", "PBEsol": 1.714, "r²SCAN+rVV10": 1.776, "RPBE": 1.546}, {"member": "Hf", "note": "Its own record lists a doubt.", "PBEsol": 1.545, "r²SCAN+rVV10": 1.49, "RPBE": 1.484}, {"member": "Ta", "note": "Its own record lists a doubt.", "PBEsol": 1.534, "r²SCAN+rVV10": 1.52, "RPBE": 1.537}, {"member": "W", "note": "Its own record lists a doubt.", "PBEsol": 1.515, "r²SCAN+rVV10": 1.505, "RPBE": 1.525}, {"member": "Re", "note": "Its own record lists a doubt.", "PBEsol": 1.325, "r²SCAN+rVV10": 1.325, "RPBE": 1.369}, {"member": "Os", "note": "Its own record lists a doubt, and the adatom is only metastable on the surface. A rearranged structure has an adsorption energy of -9.34 eV in PBEsol.", "PBEsol": 1.074, "r²SCAN+rVV10": 1.123, "RPBE": 1.119}, {"member": "Ir", "note": "Its own record lists a doubt.", "PBEsol": 1.03, "r²SCAN+rVV10": 1.099, "RPBE": 1.029}, {"member": "Pt", "note": "Its own record lists a doubt.", "PBEsol": 0.919, "r²SCAN+rVV10": 1.099, "RPBE": 0.955}, {"member": "Au", "note": "Its own record lists a doubt.", "PBEsol": 0.96, "r²SCAN+rVV10": 1.216}, {"member": "Pb", "note": "Its own record lists a doubt.", "PBEsol": 1.41, "r²SCAN+rVV10": 1.54, "RPBE": 1.341}], "agreement": {"margin": 0.02, "all methods": {"on_each_member's_sign": {"agree": 28, "disagree": 0}, "on_each_pair's_order": {"agree": 306, "disagree": 33, "too_close_to_tell": 37}}, "RPBE against PBEsol": {"on_each_member's_sign": {"agree": 27, "disagree": 0}, "on_each_pair's_order": {"agree": 308, "disagree": 10, "too_close_to_tell": 33}, "mean_difference": -0.0209, "mean_absolute_difference_as_percent_of_the_mean_size": 3.9, "mean_absolute_difference_in_changes_between_members_as_percent_of_their_mean_size": 22.5}, "r²SCAN+rVV10 against PBEsol": {"on_each_member's_sign": {"agree": 26, "disagree": 0}, "on_each_pair's_order": {"agree": 273, "disagree": 18, "too_close_to_tell": 34}, "mean_difference": 0.0971, "mean_absolute_difference_as_percent_of_the_mean_size": 7.8, "mean_absolute_difference_in_changes_between_members_as_percent_of_their_mean_size": 26.1}}}]}